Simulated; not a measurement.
{"material": "anatase TiO₂ with 1 Er for Ti and 1 interstitial H in 16 formula units, in the lowest arrangement found, stress-free", "wanted": "its permittivity, soft modes and gap, as a capacitor's dielectric", "series": ["anatase TiO₂ with 1 M for Ti and 1 interstitial H in 16 formula units, in the lowest arrangement found, stress-free: M changes", "anatase TiO₂ with n times 1 Er for Ti and 1 interstitial H, in the lowest arrangement found, stress-free: the share changes", "anatase TiO₂ with 1 Er for Ti in 16 formula units, made neutral, in the lowest arrangement found, stress-free: what makes it neutral changes"], "method": "Plane-wave PAW DFT in VASP 6.6.1 (a patched build, r10), at 0 K and without spin, in a neutral periodic cell, Ti₁₅ErHO₃₂. It has a cutoff of 600 eV, mostly the GW potentials, a correction for Pulay stress, and 4 k-points, moved a quarter of a step off Γ. The 4f shell of Er is held in the core. The learned potential PET-MAD relaxed all 12 distinct arrangements of the added and missing atoms. It then searched for distortions from 202 shaken starts, and PBEsol relaxed its lowest 2 minima and went on from the lowest. The arrangements had two searches, of which the second and longer favoured symmetric ones, and replaced the first only if PBEsol put it 3 meV per formula unit lower. Each functional relaxed the atoms and the lattice itself, and went on downhill wherever a vibration at Γ was unstable, alone or with a strain, whose stiffness was taken from the learned potential. So only distortions with this cell's period were tried. Force constants are by central differences: along all 144 directions in PBEsol, and along the soft and polar ones (23 in r²SCAN+rVV10 and 28 in the LDA) in the others, with PBEsol's between the rest. Optical permittivities and Born charges are by perturbation theory, which VASP doesn't have for meta-GGAs. So each permittivity that is labelled r²SCAN+rVV10 has that functional's structure and forces, but PBEsol's optical part and Born charges on that structure. For fields of 1 MV/cm, the atoms are relaxed at fixed strain under the field's forces on their zero-field Born charges, with the symmetry that the field leaves. Gaps are on a finer mesh through Γ. A hybrid's is for the r²SCAN+rVV10 structure, as PBEsol's gap there plus the hybrid's change from it on a coarse mesh. The dielectric-dependent hybrid is PBE0 with its share of exact exchange set to 1 over PBEsol's mean optical permittivity there.", "definitions": "Permittivities are relative and at fixed strain, for one domain with classical ions at 0 K, and have no part from moving walls, hopping defects or carriers. a, b and c are the conventional axes of the ideal anatase structure, as this cell deforms them. Where it shears them, values along a, b and c are along the three perpendicular directions that lie nearest to them. A mean is a third of the trace. A numerical range is for every force constant being 0.1 eV/Å² stiffer or softer, and a permittivity is given as over a value where a direction that carries a dipole is too flat to resolve. The permittivity between two fields is the change in electric displacement over the change in field, each applied to the relaxed cell. An axis's soft mode is the lowest transverse vibration that gives at least a tenth of the ions' permittivity along it, or else the one that gives most. Where several give about a tenth, a slight change in the forces can change which that is. A negative frequency is an imaginary one. A polar distortion is one that allows a polarisation which the ions on their ideal sites wouldn't, and may be only a dopant's off-centring. Shifts are from the nearest ideal sites, less the anions' mean shift. Their polarisation has no part from the electrons, and includes that of the atoms that move around a dopant or vacancy, which isn't ferroelectricity. Space groups hold within 0.012 Å, and coordinations are Hoppe's effective ones. A cell's framework is the bonds of the cations on Ti's sites, up to 1.3 times each one's mean length. The cell counts as its phase while it keeps most of the ideal framework's bonds, gains few others, and keeps roughly its shape, so it may be tilted, distorted, or rebuilt around a dopant.", "known_errors": ["Against measurements, where the first method is judged by marks that were set beforehand. In these checks alone, a cell with any polar distortion counts as having a 1/ε of 0, since none of the measured crystals is ferroelectric.", "1/ε of rutile, anatase, SnO₂ and GeO₂ at room temperature, in r²SCAN+rVV10, PBEsol and the LDA: 7 values are off by a mean 27%, 31% and 21%, or with signs −23%, −31% and −19% (mark 20%). That misses.", "1/ε of rutile, titanates and BaZrO₃ under 50 K, in r²SCAN+rVV10, PBEsol and the LDA: 6 values are off by a mean 32%, 49% and 31%, or with signs −27%, −49% and −2.7% (mark 20%). That misses.", "1/ε between undoped oxides or their axes, in r²SCAN+rVV10, PBEsol and the LDA: 20 changes are off by 23%, 24% and 26% of their mean size (mark 50%); the sign is right in 20, 20 and 20 of 20 (mark 80%). That passes. Scored again afterwards, with each polar cell's own permittivity: 20 changes are off by 24%, 26% and 26% of their mean size; the sign is right in 20, 19 and 20 of 20.", "1/ε with doping or alloying, in rutile, perovskites and MgO, where Al in rutile has only a sign, in r²SCAN+rVV10, PBEsol and the LDA: 7 changes are off by 132%, 122% and 136% of their mean size (mark 50%); the sign is right in 8, 5 and 7 of 10 (mark 80%). That misses. Scored again afterwards, with each polar cell's own permittivity: 7 changes are off by 62%, 72% and 63% of their mean size; the sign is right in 8, 6 and 7 of 10.", "SrTiO₃'s permittivity between ±1 MV/cm at room temperature, from a fit that is probably extrapolated, and which of two directions in rutile a field lowers more, in r²SCAN+rVV10, PBEsol and the LDA: 1 value is off by 39%, 54% and 17%, or with signs 39%, 54% and 17% (mark 30%); the sign is right in 1, 1 and 1 of 1 (mark 100%). That misses.", "Undoped oxides' soft modes at room temperature, in r²SCAN+rVV10, PBEsol and the LDA: 11 values are off by a mean 17%, 27% and 15%, or with signs −14%, −27% and −9% (mark 15%). That misses.", "Undoped oxides' lattice constants at room temperature, in r²SCAN+rVV10, PBEsol and the LDA: 12 values are off by a mean 0.2%, 0.3% and 1.2%, or with signs −0.2%, −0.3% and −1.2% (mark 0.5%). That passes.", "Undoped oxides' optical permittivity, which for the first method is PBEsol's on its structure, in r²SCAN+rVV10, PBEsol and the LDA: 7 values are off by a mean 15%, 16% and 15%, or with signs 15%, 16% and 15% (mark 10%). That misses.", "Undoped oxides' gaps, mostly optical ones, in HSE06, the dielectric-dependent hybrid, r²SCAN+rVV10, PBEsol and the LDA: 18 values are off by a mean 8%, 6%, 29%, 42% and 40%, or with signs −2.6%, 3.0%, −29%, −42% and −40% (mark 10%); 11 changes are off by 38%, 20%, 38%, 48% and 43% of their mean size (mark 50%); the sign is right in 10, 11, 10, 9 and 10 of 11 (mark 80%). That passes.", "A ferroelectric cell's permittivity is that of one frozen domain. So a dopant or strain that makes it more polar can lower it here, and yet raise it at room temperature, by bringing the Curie point nearer. No such permittivity has a check against measurements.", "A finer k-mesh moved a soft mode's force constant by up to 0.1 eV/Å² in rutile, anatase and SrTiO₃, which is about 3% of a permittivity of 100, and 30% of one of 1,000. Equivalent axes can differ by as much. Four cases were repeated whole on finer meshes, which moved their gaps by under 1%.", "In the first 63 repeats in Quantum ESPRESSO, with other potentials, PBEsol's 1/ε differed by a median 3%. Soft crystals differed more: KTaO₃'s permittivity was about 330 here and 2,500 there, and BaO's 109 and 75.", "A doped cell is one arrangement, and not an average over them. So the arrangement, and the cell's shape, can decide the sign of a change, and of a trend with the share.", "The learned potential slightly favours polar forms. Of the first 135 cells that were searched again from another seed, two ended lower, by 1 and 4 meV per formula unit. "], "doubts": ["Some of these results are doubtful; see the notes after them."], "static_permittivity_along_a_b_c": {"r²SCAN+rVV10": [55.2, 54.4, 26.7], "PBEsol": [57.6, 60.4, 28.4], "LDA": [59.2, 54.5, 25.7]}, "mean_static_permittivity": {"r²SCAN+rVV10": 45.4, "PBEsol": 48.8, "LDA": 46.5}, "optical_permittivity_along_a_b_c": {"PBEsol on the r²SCAN+rVV10 structure": [6.53, 6.39, 5.96], "PBEsol": [6.51, 6.38, 5.95], "LDA": [6.62, 6.43, 5.98]}, "along b (the most polarisable axis in PBEsol)": {"static_permittivity's_numerical_range": {"r²SCAN+rVV10": [53.2, 56.0], "PBEsol": [58.5, 63.2], "LDA": [49.1, "no upper bound"]}, "permittivity_between_fields_of_±1_MV_per_cm": {"r²SCAN+rVV10": 53.8, "PBEsol": 59.1, "LDA": 50.7}, "polarisation_gained_in_each_field_uC_per_cm2": {"r²SCAN+rVV10": [4.68, 4.68], "PBEsol": [5.14, 5.14], "LDA": [4.4, 4.4]}, "energy_stored_in_each_field_J_per_cm3": {"r²SCAN+rVV10": [2.32, 2.32], "PBEsol": [2.54, 2.54], "LDA": [2.14, 2.14]}}, "soft_mode_along_a_b_c_per_cm": {"r²SCAN+rVV10": [235, 245, 323], "PBEsol": [227, 234, 270], "LDA": [108, 30, 331]}, "its_share_of_the_ions'_permittivity": {"r²SCAN+rVV10": [0.11, 0.52, 0.18], "PBEsol": [0.11, 0.51, 0.11], "LDA": [0.11, 0.16, 0.23]}, "the_cell's_lowest_and_highest_optical_vibration_per_cm": {"PBEsol": [58, 3425]}, "gap_eV": {"r²SCAN+rVV10": 2.57, "PBEsol": 2.19, "LDA": 2.17, "HSE06": 3.73, "dielectric-dependent hybrid": 3.62}, "dielectric-dependent_hybrid's_share_of_exact_exchange": 0.159, "space_group": {"r²SCAN+rVV10": "Pm, barely polar", "PBEsol": "Pm, barely polar", "LDA": "Pm, barely polar"}, "a_b_c_A": {"r²SCAN+rVV10": [3.797, 3.796, 9.695], "PBEsol": [3.793, 3.79, 9.715], "LDA": [3.76, 3.759, 9.632]}, "angles_deg": {"r²SCAN+rVV10": [90.0, 90.3, 90.0], "PBEsol": [90.0, 90.4, 90.0], "LDA": [90.0, 90.4, 90.0]}, "volume_per_formula_unit_A3": {"r²SCAN+rVV10": 34.93, "PBEsol": 34.92, "LDA": 34.03}, "mean_polar_shift_of_Ti_along_a_b_c_A": {"r²SCAN+rVV10": [0.006, 0.0, -0.004], "PBEsol": [0.004, 0.0, -0.003], "LDA": [0.003, 0.0, -0.003]}, "polarisation_of_the_ions'_shifts_by_formal_charges_uC_per_cm2": {"r²SCAN+rVV10": 0.2, "PBEsol": 0.6, "LDA": 0.8}, "what_explains_them_in_r²SCAN+rVV10": {"by_element": {"Ti": {"mean_bond_A": 1.945, "shortest_bond_A": 1.841, "coordination": 5.8, "largest_shift_A": 0.16, "mean_PBEsol_born_charge_along_a_b_c_e": [6.38, 6.26, 5.58]}, "Er": {"mean_bond_A": 2.157, "shortest_bond_A": 2.1, "coordination": 5.9, "largest_shift_A": 0.01, "mean_PBEsol_born_charge_along_a_b_c_e": [4.48, 3.97, 4.17]}, "O": {"largest_shift_A": 0.53, "mean_PBEsol_born_charge_along_a_b_c_e": [-3.15, -3.07, -2.76]}, "H": {"mean_bond_A": 0.973, "shortest_bond_A": 0.973, "coordination": 1.0, "largest_shift_A": 0.54, "mean_PBEsol_born_charge_along_a_b_c_e": [0.65, 0.5, 0.4]}}, "framework's_bonds": {"ideal": 96, "lost": 0, "new": 0}, "valence_edge": {"over_the_mean_potential_at_the_oxygen_cores_eV": 122.34, "elements'_shares": {"O": 0.96}}, "conduction_edge": {"over_the_mean_potential_at_the_oxygen_cores_eV": 124.92, "elements'_shares": {"Ti": 0.97}}}, "changes": {"from": "anatase TiO₂, stress-free", "1000 over the mean static permittivity": {"r²SCAN+rVV10": 1.0, "PBEsol": 1.2, "LDA": -0.9, "methods_agree_on_the_sign": "no"}, "the permittivity between fields of ±1 MV/cm along the most polarisable axis": {"r²SCAN+rVV10": -3.5, "PBEsol": -3.5, "LDA": -2.4, "methods_agree_on_the_sign": "yes"}, "the gap, in eV": {"r²SCAN+rVV10": 0.02, "PBEsol": 0.05, "LDA": 0.06, "HSE06": 0.04, "dielectric-dependent hybrid": 0.12, "methods_agree_on_the_sign": "too close to tell"}}, "r²SCAN+rVV10_structure": {"cell_A": [[7.593, 0.0, -0.023], [0.0, 7.591, 0.0], [-0.029, 0.0, 9.695]], "fractional_positions": {"Ti": "0.9994 0.0000 0.9929; 0.2495 0.2488 0.5000; 0.0036 0.2478 0.2480; 0.2391 0.0000 0.7419; 0.0035 0.5000 0.9985; 0.2495 0.7512 0.5000; 0.0036 0.7522 0.2480; 0.2500 0.5000 0.7456; 0.7560 0.2523 0.5015; 0.5075 0.2412 0.2631; 0.7421 0.0000 0.7391; 0.5021 0.5000 0.9931; 0.7560 0.7477 0.5015; 0.5075 0.7588 0.2631; 0.7554 0.5000 0.7485", "Er": "0.5022 0.0000 0.9988", "O": "0.9845 0.0000 0.2031; 0.2502 0.2526 0.7026; 0.0009 0.2522 0.4550; 0.2348 0.0000 0.9422; 0.2453 0.0000 0.5375; 0.0023 0.2507 0.0433; 0.2474 0.2347 0.2944; 0.0005 0.0000 0.7747; 0.0212 0.5000 0.2052; 0.2502 0.7474 0.7026; 0.0009 0.7478 0.4550; 0.2529 0.5000 0.9531; 0.2506 0.5000 0.5390; 0.0023 0.7493 0.0433; 0.2474 0.7653 0.2944; 0.0036 0.5000 0.7911; 0.5092 0.0000 0.2300; 0.7532 0.2526 0.7027; 0.5020 0.2495 0.4628; 0.7670 0.0000 0.9375; 0.7555 0.0000 0.5340; 0.5151 0.2727 0.0636; 0.7508 0.2703 0.2938; 0.5011 0.0000 0.7698; 0.4439 0.5000 0.2381; 0.7532 0.7474 0.7027; 0.5020 0.7505 0.4628; 0.7566 0.5000 0.9531; 0.7538 0.5000 0.5430; 0.5151 0.7273 0.0636; 0.7508 0.7297 0.2938; 0.5026 0.5000 0.7943", "H": "0.3159 0.5000 0.2422"}}, "notes_on_the_results": {"doubts": ["In the LDA a vibration that carries a dipole is so soft that the static permittivity along b (the most polarisable axis in PBEsol) is uncertain by more than 20%."]}, "run_times": ["a search with the learned potential PET-MAD (49 atoms): 319 s on 16 vCPUs (AMD EPYC).", "a search with the learned potential PET-MAD (49 atoms): 439 s on 32 vCPUs (AMD EPYC).", "PBEsol relaxation in VASP, 3 runs (49 atoms): 289 to 520 s each on 32 vCPUs (AMD EPYC).", "PBEsol forces on displaced atoms in VASP, 8 runs (49 atoms): 1,465 to 2,762 s each on 32 vCPUs (AMD EPYC, Intel Xeon).", "r²SCAN+rVV10 relaxation in VASP, 2 runs (49 atoms): 849 to 1,448 s each on 32 vCPUs (AMD EPYC).", "PBEsol permittivity and Born charges by perturbation theory in VASP, 2 runs (49 atoms): 1,739 to 2,330 s each on 32 vCPUs (AMD EPYC).", "r²SCAN+rVV10 forces on displaced atoms in VASP, 5 runs (49 atoms): 1,045 to 1,401 s each on 32 vCPUs (AMD EPYC).", "r²SCAN+rVV10 relaxation under constant forces in VASP (49 atoms): 881 s on 32 vCPUs (Intel Xeon).", "r²SCAN+rVV10 levels on a fine mesh in VASP (49 atoms): 1,077 s on 32 vCPUs (Intel Xeon).", "PBEsol relaxation under constant forces in VASP (49 atoms): 332 s on 32 vCPUs (Intel Xeon).", "PBEsol levels on a fine mesh in VASP, 2 runs (49 atoms): 1,091 to 1,125 s each on 32 vCPUs (AMD EPYC).", "LDA relaxation in VASP (49 atoms): 598 s on 32 vCPUs (AMD EPYC).", "LDA forces on displaced atoms in VASP, 4 runs (49 atoms): 399 to 1,306 s each on 32 vCPUs (AMD EPYC).", "LDA permittivity and Born charges by perturbation theory in VASP (49 atoms): 2,358 s on 32 vCPUs (AMD EPYC).", "LDA relaxation under constant forces in VASP (49 atoms): 490 s on 32 vCPUs (AMD EPYC).", "LDA levels on a fine mesh in VASP (49 atoms): 909 s on 32 vCPUs (AMD EPYC).", "HSE06 single point in VASP (49 atoms): 1,064 s on 32 vCPUs (AMD EPYC).", "dielectric-dependent hybrid single point in VASP (49 atoms): 1,593 s on 32 vCPUs (AMD EPYC)."]}